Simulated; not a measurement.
{"formula": "SrTe", "space_group": "Fm-3m", "property": "the elastic constants, and the bulk, shear and Young's moduli", "method": {"name": "small strains, starting from the crystal as relaxed in OFR2", "program": "VASP 6.6.1", "run_in": "OFR2", "as_run": ["VASP strained the relaxed crystal, in OFR2."], "in_general": "The cell is strained slightly along each independent direction, its atoms are relaxed, and the elastic constants are read from the stresses, in the ground state's own method and magnetic order. The moduli are Hill's means for a dense polycrystal at 0 K. They say how a perfect crystal gives at first, and nothing of when it yields or breaks. Our DFT code, VASP or ABINIT gives the forces and stresses, and our own scripts fit the constants to them. Outside our DFT code they also relax the atoms, and they correct VASP's stress for its cutoff."}, "notes": ["VASP strained the relaxed crystal, in OFR2."], "values": {"bulk_modulus_in_GPa": 37, "shear_modulus_in_GPa": 23, "Young's_modulus_in_GPa": 57}, "structure": {"cell": {"a": 6.622}, "sites": [["Sr", "4a", 0, 0, 0], ["Te", "4b", 0.5, 0.5, 0.5]], "relaxed_in": "OFR2", "starting_structure": "a calculated one from the Materials Project"}, "notes_on_the_results": {"notes": ["Elastic constants in GPa (atoms relaxed under strains of about 1%): C₁₁ = 88.3, C₁₂ = 10.8, C₄₄ = 15.8.", "A polycrystal, by Hill's mean: bulk modulus 36.7 GPa, shear modulus 22.9 GPa, Young's modulus 56.8 GPa, Poisson's ratio 0.24."]}, "run_times": {"this_calculation": ["The learned potential PET-OMat, finite-difference Hessian to precondition DFT's relaxation, 2 runs (2 atoms): 1 s each on 4 vCPUs (AMD EPYC).", "VASP, OFR2 relaxation in a fixed cell for the elastic constants, 2 runs (2 atoms, 6×6×6 k-mesh, 1 step): 2.4 to 2.7 min each on 4 vCPUs (AMD EPYC).", "Together these used 20 vCPU-minutes."]}}